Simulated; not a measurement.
{"film": "amorphous In–Ga–Zn oxide (In:Ga:Zn = 5:1:6)", "defect": "two H in an oxygen vacancy", "method": "Plane-wave PAW DFT in VASP 6.6.1, with the potentials In_d, Ga_d_GW, Zn, O and H, at 450 eV, in a periodic amorphous cell of about 72 metal atoms, made self-consistent at the one k-point (¼, ¼, ¼). Each run begins with a rough one in PBEsol, which in a charged cell gives a BRMIX warning, as it starts from neutral atoms. Every run is a single point at a structure that r²SCAN relaxed in our DFT code, in a cell that a learned potential had quenched. A defect's structure is a minimum from a search about one site. It needn't be the lowest there, nor its charge the stable one. The cell has one defect for about 100 O, and a uniform background cancels any charge. Its O are matched to the perfect film's by the least movement, which also names any vacant site, and a distance from the defect is from the nearest of that site and its H. r²SCAN and LAK are meta-GGAs, and HSE06 is a screened hybrid. A shift is a core electron's binding energy, as XPS sees it, less its element's mean in the perfect cell. An initial-state shift has no hole, and is that of the depth of r²SCAN's 1s level, for the metals too. A shift with the hole comes from the cost in total energy of taking an electron from one atom's O 1s, In 3d, Ga 2p or Zn 2p shell and out of the cell, while the valence electrons relax, without spin, and the atoms and the other core electrons are held. That cost less the 1s level's depth is set against its mean over eight O, or two atoms of that metal, drawn at random from the perfect cell, and the difference is added to the initial-state shift. A defect's cell is aligned with the perfect one on the levels of the half of the atoms that lie furthest from the defect. The atoms described are any hydroxyl's O, the nearest metal to any H on metal and, where electrons are trapped, the nearby metal or pair of metals whose spheres gain most s electrons in r²SCAN. Beside an H, those must also match the metals that hold the electrons in our DFT code. If that leaves no O or no metal, the most changed one is added, which is that within 4 Å whose 1s level the defect moves most, up or down. In, Ga and Zn count as bonded to O within 2.65, 2.35 and 2.5 Å, and to H within 2.45, 2.2 and 2.25, and H to O within 1.3.", "film's_making": "The film is modelled by 7 cubic, periodic and stoichiometric cells of 162 atoms, with no surface and no hydrogen of their own. A learned potential cooled each from a melt, at 10 K/ps from 1,900 to 700 K, at no pressure. 1 more of this film's cells was dropped for beginning to crystallise. r²SCAN relaxed the cells to zero pressure, though a cube keeps a shear stress of about 1 GPa, and aged them: it put a vacancy (neutral, and +2) or a proton at each O, or a hydride beside each metal atom, relaxed, undid that and relaxed again, and kept any form that was over 0.04 eV lower with no O–O or metal–metal bond. A wider search can still find lower ones. A sputtered or ALD film isn't made so, and its structure may differ.", "known_errors": "An initial-state shift can have the wrong sign beside a defect: in our first 450 or so defects, r²SCAN's hole added 0.4 to 1.0 eV at a hydroxyl, and took 0.3 to 1.0 eV from a metal with trapped electrons, 0.2 ± 0.1 from a hydride's metal and 0.1 ± 0.2 from an O beside a vacancy. Beside a charged defect that was alone, with no free carriers, the shifts would be roughly 0.2 eV higher for each positive charge and lower for each negative one, which can be 100% of them, and that isn't added. The few drawn atoms leave the zero of the shifts with a hole unsure by about 0.04 eV, or 8% of a shift of 0.5 eV. In five defects' cells, a cutoff of 600 eV or four k-points moved r²SCAN's shifts by at most 0.01 eV, or 2% of their mean size. Between gases, such shifts were within about 5% of those of PySCF with all electrons, though each metal had only two or three gases. No larger cell was tried, and no second code has repeated a film.", "lab_check": "Against hydroxyls' measured O 1s shifts in eight crystalline hydroxides and oxyhydroxides, r²SCAN's were 14% (0.16 eV) off on average, mostly too small, which passes our bar of 25%. LAK's and HSE06's were 12% off. In amorphous InGaZnO₄, ZnGa₂O₄ and ZnAl₂O₄, seven separations of O 1s from a metal's line, less the same in that metal's own oxide, were 92% (0.23 eV) off in r²SCAN, which misses that bar, though the sources themselves scatter by 0.1 to 0.3 eV. The shifts of metal–metal bonds in GaSe and InSe had the right sign and were 33% too small, but are too few for a test. No shift at a vacancy or a hydride was checked.", "series": "XPS shifts: pairs of H in oxygen vacancies in amorphous In–Ga–Zn oxide (In:Ga:Zn = 5:1:6)", "cell": {"name": "cell 4, site 151", "atoms_with_no_defect": "In30 Ga6 Zn36 O90", "side_Å": 12.75, "film's_density_g/cm³": 6.14}, "charge": "0", "hydrogen_is": "two H on metals", "metals_about_the_vacant_site_in_the_perfect_film": "In2Ga", "atoms_within_4_Å_of_the_defect_or_described_below,_by_their_numbers_in_this_cell,_xyz_in_Å": "the vacant site: -0.14 0.25 -0.13; H 161: 0.00 0.00 0.00; H 162: 0.10 2.93 -0.12; Ga 30: 1.41 -0.17 -0.86; Zn 50: -0.75 2.77 1.40; In 29: -0.25 -0.70 1.73; In 9: -1.06 2.88 -1.61; O 108: -2.32 2.26 0.15; O 92: 2.05 1.51 -1.15; O 109: 0.82 4.05 2.14; O 118: 0.22 4.66 -2.16; O 84: 0.90 -1.22 -2.26; O 103: -0.35 1.25 2.59; O 127: 2.77 -0.91 0.10; O 131: -0.10 -2.90 0.55; Zn 36: 1.73 5.34 1.03; Zn 57: -0.09 -2.82 -1.48; In 2: 3.17 2.25 0.40; Zn 39: 2.25 4.64 -1.74; O 113: 3.02 4.30 -0.05; O 88: -2.49 1.09 -2.21; O 83: -2.15 -1.41 1.99; O 76: 0.01 1.81 -3.18; O 122: 1.36 -1.15 2.88; Zn 68: -0.71 6.08 -1.16; O 155: -1.96 4.14 2.40; Zn 63: -2.46 -0.87 -2.51; Zn 48: -2.15 -2.79 0.50; O 143: -2.02 -2.52 -1.51; O 77: -2.13 5.74 0.14; Zn 52: 2.06 2.02 -3.04; In 15: -3.37 4.01 0.79; Ga 31: -3.77 1.21 -0.80; Zn 54: 0.54 -0.07 -3.88; O 144: -2.76 4.12 -2.37; Zn 41: 2.91 -1.61 1.91; O 105: -3.91 -0.56 -0.14; In 11: 1.23 2.46 3.61; O 102: 3.00 2.12 2.44; O 138: 0.81 -5.92 -0.19; Zn 38: -0.40 5.13 3.18", "about_this_form": ["The film doesn't go back once this defect is undone, so its changes include a lasting rearrangement."], "atoms": [{"line": "O 1s of atom 108", "is": "the most changed O within 4 Å", "neighbours_(and_how_many_O_each_metal_has)": "Ga at 2.03 Å (5 O), Zn at 2.07 Å (4 O), In at 2.13 Å (6 O), In at 2.25 Å (5 O)", "from_the_defect_Å": 2.52, "in_the_perfect_film": "Zn at 1.90 Å (4 O), In at 2.04 Å (6 O), Zn at 2.12 Å (4 O), In at 2.24 Å (6 O)", "moved_from_there_Å": 1.22, "initial-state_shift_in_r²SCAN_eV": -0.39, "of_which_the_change_from_the_perfect_film_eV": -0.74, "shift_with_the_hole_eV": {"r²SCAN": -0.47, "LAK": -0.46, "HSE06": -0.48}}, {"line": "Ga 2p of atom 30", "is": "the nearest metal to an H on metal", "neighbours": "O at 1.82, 1.82 and 1.82 Å; H at 1.66 Å; nearest metal Zn at 3.10 Å", "from_the_defect_Å": 1.66, "in_the_perfect_film": "O at 1.80, 1.82, 1.84 and 1.92 Å; nearest metal In at 2.96 Å", "moved_from_there_Å": 0.1, "initial-state_shift_in_r²SCAN_eV": 0.42, "of_which_the_change_from_the_perfect_film_eV": 0.21, "shift_with_the_hole_eV": {"r²SCAN": 0.25, "LAK": 0.22, "HSE06": 0.29}}, {"line": "Zn 2p of atom 50", "is": "the nearest metal to an H on metal", "neighbours": "O at 1.98, 2.07, 2.08 and 2.15 Å; H at 1.75 Å; nearest metal In at 2.97 Å", "from_the_defect_Å": 1.75, "in_the_perfect_film": "O at 1.90, 1.92, 2.00 and 2.01 Å; nearest metal Zn at 2.80 Å", "moved_from_there_Å": 0.38, "initial-state_shift_in_r²SCAN_eV": 0.17, "of_which_the_change_from_the_perfect_film_eV": -0.06, "shift_with_the_hole_eV": {"r²SCAN": -0.04, "LAK": -0.06, "HSE06": -0.06}}], "other_atoms_within_4_Å": {"columns": "the atom (and its neighbours), its distance from the defect in Å, its initial-state shift in r²SCAN, and the change in that from the perfect film, in eV", "rows": ["In 29 (4 O and 1 H, was 4 O) 1.88 0.40 0.42", "In 9 (5 O and 1 H, was 6 O) 1.89 0.33 -0.20", "O 92 (InGaZn, was In2GaZn) 2.62 0.36 -0.65", "O 109 (InZn3) 2.62 -0.15 -0.40", "O 118 (In2Zn2) 2.68 -0.09 -0.28", "O 84 (GaZn3) 2.72 0.32 0.04", "O 103 (In2Zn2) 2.90 0.07 -0.12", "O 127 (InGaZn) 2.92 0.19 -0.25", "O 131 (In2Zn2, was InZn2) 2.96 0.18 -0.10", "Zn 36 (4 O) 3.14 0.28 -0.07", "Zn 57 (4 O) 3.19 0.03 0.03", "In 2 (4 O) 3.19 0.37 -0.20", "Zn 39 (4 O) 3.19 0.15 -0.04", "O 113 (InZn3) 3.23 0.63 0.28", "O 88 (In2GaZn) 3.24 -0.17 -0.72", "O 83 (InZn3) 3.25 0.16 0.00", "O 76 (In2Zn2) 3.26 -0.24 -0.27", "O 122 (InZn2) 3.39 -0.17 -0.04", "Zn 68 (4 O) 3.42 0.17 -0.15", "O 155 (InZn3) 3.46 -0.15 -0.13", "Zn 63 (4 O) 3.50 0.12 -0.15", "Zn 48 (4 O) 3.56 0.24 0.03", "O 143 (InZn3) 3.56 0.11 0.04", "O 77 (In2Zn2) 3.59 -0.21 -0.16", "Zn 52 (4 O, was 5 O) 3.64 -0.13 -0.25", "In 15 (6 O) 3.75 -0.21 -0.42", "Ga 31 (5 O, was 4 O) 3.81 -0.20 -0.40", "Zn 54 (5 O) 3.82 -0.07 0.10", "O 144 (In2Ga, was InGaZn) 3.82 -0.09 0.06", "Zn 41 (4 O) 3.84 -0.23 -0.08", "O 105 (InGaZn) 3.85 -0.41 -0.33", "In 11 (6 O) 3.93 -0.22 0.00", "O 102 (In3Zn) 3.96 0.22 -0.02", "O 138 (InZn3, was In2Zn2) 3.96 0.14 -0.33", "Zn 38 (4 O) 4.00 -0.07 -0.19"]}, "initial-state_shifts_in_r²SCAN_of_the_cell's_89_O": {"mean_change_from_the_perfect_film_of_the_20_within_4_Å_eV": -0.21, "greatest_eV": {"here": 0.63, "at_the_same_sites_in_the_perfect_film": 1.01}, "number_over_+0.8_eV": {"here": 0, "at_the_same_sites_in_the_perfect_film": 1}}, "mean_seconds_for_one_hole_on_16_vCPUs,_with_the_last_two_starting_from_r²SCAN's_orbitals": {"the start in PBEsol": 197, "r²SCAN": 312, "LAK": 445, "HSE06": 2110}, "run_times": ["r²SCAN ground state, with core levels and field gradients, in VASP, 2 runs (162 to 163 atoms): 558 to 666 s each on 16 vCPUs (AMD EPYC, Intel Xeon).", "single points with a core hole in r²SCAN, then LAK, then HSE06, in VASP, 3 runs (163 atoms): 2,393 to 3,733 s each on 16 vCPUs (AMD EPYC, Intel Xeon).", "LAK ground state, with core levels and field gradients, in VASP (163 atoms): 583 s on 16 vCPUs (AMD EPYC).", "HSE06 ground state, with core levels and field gradients, in VASP (163 atoms): 2,782 s on 16 vCPUs (Intel Xeon)."]}